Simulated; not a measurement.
{"series": "Responses to fields and strains: AlN with 8 X on cation sites and 8 Ti on cation sites, in a cell of 48 formula units, as a film at -3% strain", "what_changes": "the element X", "about": "These values are gathered from the members' own records, and the series may have further members that aren't given here. A pair of members is compared in the methods that have both. The methods disagree on it if two put it in opposite orders, each by more than any stated margin, and it's otherwise too close to tell if one is within that margin. Signs are counted likewise. A percentage is null where the mean size is within the margin. Agreement between methods doesn't show that they're right.", "quantities": [{"quantity": "the wurtzite phase's static permittivity along c", "methods_and_checks": ["DFT, for one domain at 0 K, from structures that the learned potential PET-MAD proposed. Each functional has its own relaxations. Against measurements, the static permittivity of stress-free cells in r²SCAN+rVV10 had errors of −35 to +15% (9 values) in AlN and its alloys."], "members": [{"member": "Mg", "r²SCAN+rVV10": 10.58, "r²SCAN": 10.62, "PBEsol": 11.39, "LDA": 11.15}, {"member": "Ca", "r²SCAN+rVV10": 11.92, "r²SCAN": 12.06, "PBEsol": 12.73, "LDA": 12.43}, {"member": "Zn", "r²SCAN+rVV10": 11.13, "r²SCAN": 11.2, "PBEsol": 11.97, "LDA": 11.7}], "agreement": {"margin": 0.05, "all methods": {"on_each_member's_sign": {"agree": 3, "disagree": 0}, "on_each_pair's_order": {"agree": 3, "disagree": 0}}, "r²SCAN against r²SCAN+rVV10": {"on_each_member's_sign": {"agree": 3, "disagree": 0}, "on_each_pair's_order": {"agree": 3, "disagree": 0}, "mean_difference": 0.0833, "mean_absolute_difference_as_percent_of_the_mean_size": 0.7, "mean_absolute_difference_in_changes_between_members_as_percent_of_their_mean_size": 7.5}, "PBEsol against r²SCAN+rVV10": {"on_each_member's_sign": {"agree": 3, "disagree": 0}, "on_each_pair's_order": {"agree": 3, "disagree": 0}, "mean_difference": 0.82, "mean_absolute_difference_as_percent_of_the_mean_size": 7.3, "mean_absolute_difference_in_changes_between_members_as_percent_of_their_mean_size": 2.2}, "LDA against r²SCAN+rVV10": {"on_each_member's_sign": {"agree": 3, "disagree": 0}, "on_each_pair's_order": {"agree": 3, "disagree": 0}, "mean_difference": 0.55, "mean_absolute_difference_as_percent_of_the_mean_size": 4.9, "mean_absolute_difference_in_changes_between_members_as_percent_of_their_mean_size": 4.5}}}, {"quantity": "the wurtzite phase's e33, in C/m²", "methods_and_checks": ["DFT, for one domain at 0 K, from structures that the learned potential PET-MAD proposed. Each functional has its own relaxations. Against measurements, the constants e of stress-free cells in r²SCAN+rVV10 had errors of −13 to +24% (14 values) in AlN and its alloys."], "members": [{"member": "Mg", "r²SCAN+rVV10": 1.1, "r²SCAN": 1.04, "PBEsol": 1.15, "LDA": 1.24}, {"member": "Ca", "r²SCAN+rVV10": 0.95, "r²SCAN": 0.86, "PBEsol": 1.02, "LDA": 1.12}, {"member": "Zn", "r²SCAN+rVV10": 0.88, "r²SCAN": 0.82, "PBEsol": 0.92, "LDA": 1.0}], "agreement": {"margin": 0.015, "all methods": {"on_each_member's_sign": {"agree": 3, "disagree": 0}, "on_each_pair's_order": {"agree": 3, "disagree": 0}}, "r²SCAN against r²SCAN+rVV10": {"on_each_member's_sign": {"agree": 3, "disagree": 0}, "on_each_pair's_order": {"agree": 3, "disagree": 0}, "mean_difference": -0.07, "mean_absolute_difference_as_percent_of_the_mean_size": 7.2, "mean_absolute_difference_in_changes_between_members_as_percent_of_their_mean_size": 13.6}, "PBEsol against r²SCAN+rVV10": {"on_each_member's_sign": {"agree": 3, "disagree": 0}, "on_each_pair's_order": {"agree": 3, "disagree": 0}, "mean_difference": 0.0533, "mean_absolute_difference_as_percent_of_the_mean_size": 5.5, "mean_absolute_difference_in_changes_between_members_as_percent_of_their_mean_size": 13.6}, "LDA against r²SCAN+rVV10": {"on_each_member's_sign": {"agree": 3, "disagree": 0}, "on_each_pair's_order": {"agree": 3, "disagree": 0}, "mean_difference": 0.143, "mean_absolute_difference_as_percent_of_the_mean_size": 14.7, "mean_absolute_difference_in_changes_between_members_as_percent_of_their_mean_size": 22.7}}}, {"quantity": "the wurtzite phase's d33 with its plane clamped, in pm/V", "methods_and_checks": ["DFT, for one domain at 0 K, from structures that the learned potential PET-MAD proposed. Each functional has its own relaxations. Against measurements, the constants d of stress-free cells in r²SCAN+rVV10 had errors of −22 to +28% (9 values) in AlN and its alloys."], "members": [{"member": "Mg", "r²SCAN+rVV10": 3.15, "r²SCAN": 2.99, "PBEsol": 3.56, "LDA": 3.68}, {"member": "Ca", "r²SCAN+rVV10": 3.11, "r²SCAN": 2.86, "PBEsol": 3.57, "LDA": 3.77}, {"member": "Zn", "r²SCAN+rVV10": 2.29, "r²SCAN": 2.14, "PBEsol": 2.58, "LDA": 2.66}], "agreement": {"margin": 0.05, "all methods": {"on_each_member's_sign": {"agree": 3, "disagree": 0}, "on_each_pair's_order": {"agree": 2, "disagree": 1}}, "r²SCAN against r²SCAN+rVV10": {"on_each_member's_sign": {"agree": 3, "disagree": 0}, "on_each_pair's_order": {"agree": 2, "disagree": 0, "too_close_to_tell": 1}, "mean_difference": -0.187, "mean_absolute_difference_as_percent_of_the_mean_size": 6.5, "mean_absolute_difference_in_changes_between_members_as_percent_of_their_mean_size": 11.6}, "PBEsol against r²SCAN+rVV10": {"on_each_member's_sign": {"agree": 3, "disagree": 0}, "on_each_pair's_order": {"agree": 2, "disagree": 0, "too_close_to_tell": 1}, "mean_difference": 0.387, "mean_absolute_difference_as_percent_of_the_mean_size": 13.6, "mean_absolute_difference_in_changes_between_members_as_percent_of_their_mean_size": 19.8}, "LDA against r²SCAN+rVV10": {"on_each_member's_sign": {"agree": 3, "disagree": 0}, "on_each_pair's_order": {"agree": 2, "disagree": 0, "too_close_to_tell": 1}, "mean_difference": 0.52, "mean_absolute_difference_as_percent_of_the_mean_size": 18.2, "mean_absolute_difference_in_changes_between_members_as_percent_of_their_mean_size": 33.7}}}, {"quantity": "the wurtzite phase's thickness coupling kt², in %", "methods_and_checks": ["DFT, for one domain at 0 K, from structures that the learned potential PET-MAD proposed. Each functional has its own relaxations. Against measurements, the coupling of stress-free cells in r²SCAN+rVV10 had errors of −4 to +94% (7 values) in AlN and its alloys."], "members": [{"member": "Mg", "r²SCAN+rVV10": 3.5, "r²SCAN": 3.2, "PBEsol": 3.9, "LDA": 4.4}, {"member": "Ca", "r²SCAN+rVV10": 2.7, "r²SCAN": 2.3, "PBEsol": 3.1, "LDA": 3.7}, {"member": "Zn", "r²SCAN+rVV10": 2.0, "r²SCAN": 1.7, "PBEsol": 2.2, "LDA": 2.5}], "agreement": {"margin": 0.15, "all methods": {"on_each_member's_sign": {"agree": 3, "disagree": 0}, "on_each_pair's_order": {"agree": 3, "disagree": 0}}, "r²SCAN against r²SCAN+rVV10": {"on_each_member's_sign": {"agree": 3, "disagree": 0}, "on_each_pair's_order": {"agree": 3, "disagree": 0}, "mean_difference": -0.333, "mean_absolute_difference_as_percent_of_the_mean_size": 12.2, "mean_absolute_difference_in_changes_between_members_as_percent_of_their_mean_size": 6.7}, "PBEsol against r²SCAN+rVV10": {"on_each_member's_sign": {"agree": 3, "disagree": 0}, "on_each_pair's_order": {"agree": 3, "disagree": 0}, "mean_difference": 0.333, "mean_absolute_difference_as_percent_of_the_mean_size": 12.2, "mean_absolute_difference_in_changes_between_members_as_percent_of_their_mean_size": 13.3}, "LDA against r²SCAN+rVV10": {"on_each_member's_sign": {"agree": 3, "disagree": 0}, "on_each_pair's_order": {"agree": 3, "disagree": 0}, "mean_difference": 0.8, "mean_absolute_difference_as_percent_of_the_mean_size": 29.3, "mean_absolute_difference_in_changes_between_members_as_percent_of_their_mean_size": 33.3}}}, {"quantity": "the wurtzite phase's C33, in GPa", "methods_and_checks": ["DFT, for one domain at 0 K, from structures that the learned potential PET-MAD proposed. Each functional has its own relaxations. Against measurements, the stiffness of stress-free cells in r²SCAN+rVV10 had errors of −16 to +14% (19 values) in AlN and its alloys."], "members": [{"member": "Mg", "r²SCAN+rVV10": 348.0, "r²SCAN": 347.0, "PBEsol": 323.0, "LDA": 336.0}, {"member": "Ca", "r²SCAN+rVV10": 305.0, "r²SCAN": 303.0, "PBEsol": 284.0, "LDA": 297.0}, {"member": "Zn", "r²SCAN+rVV10": 383.0, "r²SCAN": 381.0, "PBEsol": 359.0, "LDA": 377.0}], "agreement": {"margin": 1.5, "all methods": {"on_each_member's_sign": {"agree": 3, "disagree": 0}, "on_each_pair's_order": {"agree": 3, "disagree": 0}}, "r²SCAN against r²SCAN+rVV10": {"on_each_member's_sign": {"agree": 3, "disagree": 0}, "on_each_pair's_order": {"agree": 3, "disagree": 0}, "mean_difference": -1.67, "mean_absolute_difference_as_percent_of_the_mean_size": 0.5, "mean_absolute_difference_in_changes_between_members_as_percent_of_their_mean_size": 1.3}, "PBEsol against r²SCAN+rVV10": {"on_each_member's_sign": {"agree": 3, "disagree": 0}, "on_each_pair's_order": {"agree": 3, "disagree": 0}, "mean_difference": -23.3, "mean_absolute_difference_as_percent_of_the_mean_size": 6.8, "mean_absolute_difference_in_changes_between_members_as_percent_of_their_mean_size": 5.1}, "LDA against r²SCAN+rVV10": {"on_each_member's_sign": {"agree": 3, "disagree": 0}, "on_each_pair's_order": {"agree": 3, "disagree": 0}, "mean_difference": -8.67, "mean_absolute_difference_as_percent_of_the_mean_size": 2.5, "mean_absolute_difference_in_changes_between_members_as_percent_of_their_mean_size": 7.7}}}]}